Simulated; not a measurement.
{"formula": "Ba2Sr3Al9", "space_group": "R-3m", "property": "relaxed structure and formation energy", "method": {"name": "r²SCAN", "program": "dft", "known_error": "On alloys and other crystals with few anions or none in our tests, it missed measured formation enthalpies by 0.05 eV per atom and volumes by 1.5% on average. Its competing phases and elements may have used any of our builds. Put on one zero, their energies agreed within 0.13 meV per atom in nine of ten, but about one magnetic run in fifty ended in another state."}, "notes": ["A learned potential took the relaxation's first steps, and DFT finished it. No distortion of lower symmetry was looked for, except any that an order of spins or orbitals brings, so the crystal may be unstable against one.", "The hull is built from a list of measured and predicted phases of these elements, in the same method. Most of those were relaxed by a learned potential and then loosely by DFT, which in a few left the potential's cell as it was.", "The states at the Fermi level are averaged over about 0.1 eV.", "A label such as Sr1 counts that element's sites, in the structure's order.", "The formation energy is relative to bcc Ba, fcc Sr (ferromagnetic in r²SCAN, unlike the real metal; the moments lower that metal by about 8 meV per Sr atom) and fcc Al.", "Our list of phases has no other structure of this formula, so none was compared."], "structure": {"cell": {"a": 5.934, "c": 36.366}, "sites": [["Ba", "6c", 0, 0, 0.2834], ["Sr", "3a", 0, 0, 0], ["Sr", "6c", 0, 0, 0.1835], ["Al", "3b", 0, 0, 0.5], ["Al", "6c", 0, 0, 0.3796], ["Al", "18h", 0.1628, 0.8372, 0.1031]], "relaxed_in": "r²SCAN", "before_relaxation": {"source": "a calculated one, made by putting other elements into a structure from the Materials Project or the Crystallography Open Database and relaxing it with the learned potential PET-OMat", "space_group": "R-3m", "cell": {"a": 5.965, "c": 36.205}, "sites": [["Ba", "6c", 0, 0, 0.283], ["Sr", "3a", 0, 0, 0], ["Sr", "6c", 0, 0, 0.1834], ["Al", "3b", 0, 0, 0.5], ["Al", "6c", 0, 0, 0.3795], ["Al", "18h", 0.162, 0.838, 0.1028]]}}, "values": {"formation_energy_eV_per_atom": -0.284, "energy_above_hull_meV_per_atom": 19, "cohesive_energy_eV_per_atom": 3.27, "band_gap_eV": 0.0, "states_at_fermi_level_per_eV_per_atom": 0.51, "unenhanced_sommerfeld_coefficient_mJ_per_K2_per_mol_of_atoms": 1.2, "density_g_per_cm3": 3.51, "volume_Å3_per_atom": 26.4, "magnetic_order": "none", "dimensions_of_bonding": 3, "is_polar": false, "nearest_neighbours_Å": {"Al–Al": 2.71, "Sr–Al": 3.37, "Ba–Al": 3.43}, "neighbours": {"Ba": "10 Al (3 at 3.43, 1 at 3.50 and 6 at 3.54 Å) and 4 Sr (1 at 3.63 and 3 at 3.88 Å)", "Sr1": "6 Al at 3.82 Å and 6 Ba at 3.88 Å", "Sr2": "12 Al (3 at 3.37, 6 at 3.42 and 3 at 3.48 Å), 1 Ba at 3.63 Å and 3 Sr at 3.64 Å", "Al1": "6 Al at 2.90 Å and 6 Sr at 3.48 Å [icosahedron]", "Al2": "3 Al at 2.71 Å, 4 Ba (3 at 3.43 and 1 at 3.50 Å) and 3 Sr at 3.82 Å", "Al3": "6 Al (1 at 2.71, 3 at 2.90 and 2 at 3.04 Å), 3 Sr (1 at 3.37 and 2 at 3.42 Å) and 2 Ba at 3.54 Å"}, "lowest_mixture_of_other_formulas": [{"formula": "BaSr4Al9", "space_group": "R-3m", "share_of_atoms": 0.75, "formation_energy_eV_per_atom": -0.304, "structure_is_from": "OQMD"}, {"formula": "Ba21Al40", "space_group": "P31m", "share_of_atoms": 0.202, "formation_energy_eV_per_atom": -0.298, "structure_is_from": "the Materials Project"}, {"formula": "Ba7Al10", "space_group": "R-3m", "share_of_atoms": 0.048, "formation_energy_eV_per_atom": -0.299, "structure_is_from": "the Materials Project"}], "energy_above_that_mixture_meV_per_atom": 19}, "notes_on_the_results": {"notes": ["No moments survive from a start with parallel spins."]}, "run_times": {"relaxation_and_ground_state": ["The learned potential PET-MAD, first guess at the structure, which DFT may not use (14 atoms): 9 s on 4 vCPUs (AMD EPYC).", "r²SCAN single point, 3 runs (14 atoms): from 9 s (100 k-points, light settings) to 18 s (32 k-points, spin-polarised) on 4 vCPUs (AMD EPYC), summing to 39 s.", "r²SCAN single point (14 atoms, 338 k-points): 11 s on 16 vCPUs (AMD EPYC).", "r²SCAN relaxation (14 atoms, 100 k-points, 5 steps): 7 s on 16 vCPUs (AMD EPYC).", "r²SCAN single point with band energies (14 atoms, 196 k-points, bands at 94 k-points): 11 s on 16 vCPUs (AMD EPYC).", "Together these used 11 vCPU-minutes."]}}